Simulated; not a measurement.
{"formula": "BaTiO3", "space_group": "R3m", "property": "a dopant's or impurity's charge states, levels and formation energy", "of": {"defect": "interstitial As"}, "series": ["Guests between the atoms in BaTiO3 (R3m)", "As between the atoms in different crystals"], "results": {"r²SCAN": {"method": {"name": "r²SCAN supercell at one k-point, searched from several starting structures in PBEsol, with more supplied afterwards, corrected for its size, and set against HSE06's band edges, with the energies of the states that are stable or nearly so from a larger supercell of 130 atoms", "program": "VASP 6.6.1 for the supercells and the alignment of the band edges, and our DFT code for the host's permittivities, gap in HSE06 and competing phases, with our own scripts for the search, the relaxations and the size correction", "known_error": "As it's run here, against 10 measured levels of interstitials (all in Si or Ge), this method was 0.08 eV off on average, or 7% of the gap (18% at worst), where guessing mid-gap is 27% off. Any that it didn't find in the gap (2) count as at its edge. That passed our mark. The tests of the method as it's run here weren't blind: the calculation, and our rules for which values count, were refined after results on those cases had been seen, though nothing was fitted to them. Formation energies were checked only for 8 interstitial 3d metals in Si, and were 0.43 eV (16%) from measured ones on average, and mostly too low.", "formation_energies": "They are VASP's, all lowered by 0.56 eV, which is our DFT code's difference from it on single points at a charge of +3, each with its own elements. That is because VASP's PAW files here are lighter. At a charge of −1 the shifted energy still lies about 0.24 eV below our DFT code's. The codes' difference can change with the guest's valence and bonds, so at another charge most of that shift may not apply."}, "values": {"host_band_gap_in_HSE06_eV": 3.96, "stable_charges": [5, 3, 1, -1, -3], "transition_levels": [{"charges": "+5/+3", "above_valence_band_eV": 1.24, "below_conduction_band_eV": 2.72}, {"charges": "+3/+1", "above_valence_band_eV": 3.06, "below_conduction_band_eV": 0.9}, {"charges": "+1/-1", "above_valence_band_eV": 3.19, "below_conduction_band_eV": 0.77}, {"charges": "-1/-3", "above_valence_band_eV": 3.7, "below_conduction_band_eV": 0.26}], "formation_energy_with_fermi_level_at_valence_band_top_eV": {"+5": -4.31, "+4": -2.91, "+3": -1.83, "+2": 1.65, "+1": 4.29, "0": 7.71, "-1": 10.66, "-2": 15.27, "-3": 18.06}, "formation_energy_with_fermi_level_in_mid_gap_eV": 4.11, "growth_for_these_energies": {"favours_the_defect": "most", "chemical_potentials_from_elements_at_0_K_eV": {"As": 0.0}, "in_equilibrium_with": ["elemental As"]}, "capture_of_a_carrier": {"charge_before": 5, "captures": "electron", "zero_phonon_line_eV": 2.56, "relaxation_energy_eV": 1.24, "mean_phonon_energy_meV": null, "huang_rhys_factor": null, "classical_barrier_to_nonradiative_capture_eV": 0.35, "emission_peak_if_radiative_eV": 1.32, "emission_width_at_300_K_eV": null}}, "bader_charges": {"method": "Bader's partition of r²SCAN's density in our DFT code, on VASP's structures and spins, in units of e. They are usually much smaller than formal charges.", "by_the_cell's_charge": {"+5": {"guest": 2.47, "nearest_neighbours": [{"element": "O", "count": 4, "mean_charge": -1.2, "in_the_perfect_crystal": -1.29}]}, "+3": {"guest": 1.71, "nearest_neighbours": [{"element": "O", "count": 3, "mean_charge": -1.3, "in_the_perfect_crystal": -1.29}]}, "+1": {"guest": 0.93, "nearest_neighbours": [{"element": "Ti", "count": 1, "mean_charge": 1.98, "in_the_perfect_crystal": 2.3}, {"element": "O", "count": 3, "mean_charge": -1.24, "in_the_perfect_crystal": -1.29}]}, "−1": {"guest": -0.08, "nearest_neighbours": [{"element": "O", "count": 1, "mean_charge": -1.18, "in_the_perfect_crystal": -1.29}]}, "−3": {"guest": -1.14, "nearest_neighbours": [{"element": "Ba", "count": 4, "mean_charge": 1.49, "in_the_perfect_crystal": 1.58}, {"element": "Ti", "count": 2, "mean_charge": 2.06, "in_the_perfect_crystal": 2.3}]}}}, "second_code": {"method": "Our DFT code repeated the stable states in r²SCAN as single points on VASP's structures and spins, with its own PAW files and its own energies of the elements. It then searched each for a lower electronic state, with the spin free and the atoms held. The structures, the band edges, any change in a larger supercell and any hydrogen-like estimate are taken from the first calculation, so those aren't checked.", "levels_above_valence_band": {"(+5/+3)": {"VASP_eV": 1.24, "dft_eV": 1.31, "difference_as_percent_of_the_gap": 1.8}, "(+3/+1)": {"VASP_eV": 3.06, "dft_eV": 3.15, "difference_as_percent_of_the_gap": 2.2}, "(+1/−1)": {"VASP_eV": 3.19, "dft_eV": 3.22, "difference_as_percent_of_the_gap": 0.8}, "(−1/−3)": {"VASP_eV": 3.7, "dft_eV": 3.68, "difference_as_percent_of_the_gap": -0.5}}, "formation_energy_from_the_elements_in_mid_gap": {"dft_eV": 4.11, "difference_as_percent": -12.0}, "search_by_charge": {"+5": "It found no state more than 0.05 eV lower.", "+3": "It found no state more than 0.05 eV lower.", "+1": "It found no state more than 0.05 eV lower.", "−1": "It found no state more than 0.05 eV lower.", "−3": "It found no state more than 0.05 eV lower."}}, "g0w0": {"method": "Our DFT code ran G₀W₀ from r²SCAN, without spin–orbit coupling, on the host's own cell, with a k-mesh of 4×4×4, and on the defect's closed shells, with the supercell's 60 sites and one k-point. A closed shell's quasiparticle gives the level with the atoms held, and our own code corrects that for the cell's size, taking its charge as a point. VASP's energy of the relaxation that follows is added where an electron leaves, and subtracted where one arrives. A level that takes several electrons at once is the mean of its steps. These levels weren't converged in the cell's size or checked against measurements, and a d or f level can depend strongly on the functional from which G₀W₀ starts.", "host's_gap_eV": 4.08, "levels": {"(+5/+3)": {"r²SCAN's_level_as_percent_of_HSE06's_gap": 31, "no_value_in_G₀W₀": "Some of the charge went to a band."}}}}, "HSE06": {"method": {"name": "HSE06 supercell at one k-point, with the atoms relaxed from where r²SCAN left them after a search in PBEsol, and from the structures that were supplied afterwards, and corrected for its size, with r²SCAN's changes of energy in a larger supercell of 130 atoms", "program": "Our DFT code, after the semilocal runs in VASP 6.6.1, with our own scripts for the search, the relaxations and the size correction", "known_error": "As it's run here, against 9 measured levels of interstitials (all in Si or Ge), this method was 0.13 eV off on average, or 12% of the gap (28% at worst), where guessing mid-gap is 26% off. Any that it didn't find in the gap (2) count as at its edge. That missed our pass mark, since it lacked over a fifth of the levels. It gave no value for 1 more. The tests of the method as it's run here weren't blind: the calculation, and our rules for which values count, were refined after results on those cases had been seen, though nothing was fitted to them."}, "values": {"host_band_gap_eV": 4.16, "stable_charges": [5, 3, 1, -1, -3], "transition_levels": [{"charges": "+5/+3", "above_valence_band_eV": 1.34, "below_conduction_band_eV": 2.82}, {"charges": "+3/+1", "above_valence_band_eV": 3.21, "below_conduction_band_eV": 0.95}, {"charges": "+1/-1", "above_valence_band_eV": 3.34, "below_conduction_band_eV": 0.82}, {"charges": "-1/-3", "above_valence_band_eV": 3.72, "below_conduction_band_eV": 0.44}]}}, "DD-RSH-CAM": {"method": {"name": "DD-RSH-CAM supercell at one k-point, with the atoms relaxed from where r²SCAN left them after a search in PBEsol, and from the structures that were supplied afterwards, and corrected for its size, with r²SCAN's changes of energy in a larger supercell of 130 atoms", "program": "Our DFT code, after the semilocal runs in VASP 6.6.1, with our own scripts for the search, the relaxations and the size correction", "known_error": "As it's run here, against 9 measured levels of interstitials (all in Si or Ge), this method was 0.23 eV off on average, or 20% of the gap (54% at worst), and mostly too high, where guessing mid-gap is 26% off. Any that it didn't find in the gap (2) count as at its edge. That missed our pass mark, since it lacked over a fifth of the levels. It gave no value for 1 more. The tests of the method as it's run here weren't blind: the calculation, and our rules for which values count, were refined after results on those cases had been seen, though nothing was fitted to them."}, "values": {"host_band_gap_eV": 5.19, "stable_charges": [5, 3, 1, -1, -3], "transition_levels": [{"charges": "+5/+3", "above_valence_band_eV": 1.88, "below_conduction_band_eV": 3.31}, {"charges": "+3/+1", "above_valence_band_eV": 3.79, "below_conduction_band_eV": 1.4}, {"charges": "+1/-1", "above_valence_band_eV": 4.0, "below_conduction_band_eV": 1.19}, {"charges": "-1/-3", "above_valence_band_eV": 4.29, "below_conduction_band_eV": 0.9}]}}}, "formation_energy_from_the_elements_in_mid_gap": {"about": "The guest comes from its element at 0 K, and any atom that it replaces returns to its own, so no compound limits their chemical potentials. The Fermi level is in the middle of HSE06's gap, and each method has its own lowest charge there. The elements have r²SCAN's structures and magnetic orders in each method, but for weak moments and moves worth under 0.05 eV, and any change that r²SCAN found in a larger supercell is added in each. Unless it's noted otherwise, the r²SCAN and rev-vdW-DF2 values are VASP's, shifted by our DFT code's difference from it on single points in r²SCAN. The HSE06 value comes from the same code and supercells as its levels, with no dispersion forces. The rev-vdW-DF2 value comes from single points in VASP on r²SCAN's structures and spins, at each charge within 0.5 eV of the lowest in r²SCAN. HSE06's and rev-vdW-DF2's formation energies haven't been checked against measurements. The shift of VASP's values is 0.56 eV downwards.", "r²SCAN": {"program": "VASP, shifted towards our DFT code", "charge": 3, "energy_eV": 4.11}, "HSE06": {"program": "our DFT code", "charge": 3, "energy_eV": 4.01, "by_charge_with_fermi_level_at_valence_band_top_eV": {"+5": -4.91, "+3": -2.23, "+1": 4.18, "−1": 10.87, "−3": 18.31}}, "rev-vdW-DF2": {"program": "VASP, shifted towards our DFT code", "charge": 3, "energy_eV": 4.18}, "agreement": {"on_the_sign": "they agree", "spread_eV": 0.17, "spread_as_percent_of_the_mean_size": 4}}, "explaining_quantities": {"about": "These are for the first supercell, and the charges that came out stable, except those whose energy is only an estimate. Each functional relaxes from the last one's structure, and stops once it's predicted to gain under 8 meV more (16 in r²SCAN, after its first step), so distances may be a few hundredths of an Å off its own minimum, or still the last one's. One k-point can split bonds that should be equal, by as much as 6% for a soft centre in a narrow gap, and so a splitting of that size doesn't show a real distortion. A guest's move off its site may be false too. Orbitals are Kohn–Sham ones at the supercell's one k-point, which misses the band edges, and count from that functional's own valence-band top with no correction for the cell's charge, so they aren't transition levels. The nearest atoms needn't all be bonded.", "host_band_edges_on_r²SCAN's_structure_with_the_mean_potentials_aligned": {"r²SCAN": {"valence_band_top_eV": 0.0, "conduction_band_bottom_eV": 2.83}, "HSE06": {"valence_band_top_eV": -0.73, "conduction_band_bottom_eV": 3.23}}, "host_static_permittivity_in_r²SCAN_principal_values": [23.8, 46.5, 46.5], "r²SCAN": {"moments_and_shares": "within VASP's atomic spheres", "by_charge": {"+5": {"nearest_atoms_Å": {"O": [1.75, 1.75, 1.76, 1.76]}, "largest_move_of_a_host_atom_Å": 0.63, "the_cell's_moment_μB": 0, "highest_filled_orbital": {"eV": -0.15, "percent_on_the_guest": 0}, "lowest_empty_orbital": {"eV": 1.98, "percent_on_the_guest": 27}}, "+3": {"nearest_atoms_Å": {"O": [1.76, 1.76, 1.77], "Ti": [2.46]}, "largest_move_of_a_host_atom_Å": 0.88, "the_cell's_moment_μB": 0, "highest_filled_orbital": {"eV": 0.15, "percent_on_the_guest": 16}, "lowest_empty_orbital": {"eV": 2.76, "percent_on_the_guest": 0}}, "+1": {"nearest_atoms_Å": {"O": [1.86, 1.9, 1.99], "Ti": [2.25]}, "largest_move_of_a_host_atom_Å": 0.72, "the_cell's_moment_μB": 0, "highest_filled_orbital": {"eV": 1.49}, "lowest_empty_orbital": {"eV": 2.86, "percent_on_the_guest": 0}}, "-1": {"nearest_atoms_Å": {"O": [1.75, 2.6], "Ti": [2.3, 2.39]}, "largest_move_of_a_host_atom_Å": 1.32, "the_cell's_moment_μB": 0, "highest_filled_orbital": {"eV": 1.83, "percent_on_the_guest": 33}, "lowest_empty_orbital": {"eV": 2.88, "percent_on_the_guest": 0}}, "-3": {"nearest_atoms_Å": {"Ti": [2.26, 2.29], "Ba": [2.95], "O": [2.97]}, "largest_move_of_a_host_atom_Å": 3.13, "the_cell's_moment_μB": 0, "highest_filled_orbital": {"eV": 1.57, "percent_on_the_guest": 38}, "lowest_empty_orbital": {"eV": 2.82, "percent_on_the_guest": 0}}}}, "HSE06": {"moments_and_shares": "Hirshfeld's and Voronoi's, in our DFT code", "by_charge": {"+5": {"nearest_atoms_Å": {"O": [1.72, 1.73, 1.73, 1.73]}, "largest_move_of_a_host_atom_Å": 0.67, "the_cell's_moment_μB": 0, "highest_filled_orbital": {"eV": -0.13, "percent_on_the_guest": 0}, "lowest_empty_orbital": {"eV": 3.45, "percent_on_the_guest": 34}}, "+3": {"nearest_atoms_Å": {"O": [1.74, 1.75, 1.76], "Ti": [2.47]}, "largest_move_of_a_host_atom_Å": 0.87, "the_cell's_moment_μB": 0, "highest_filled_orbital": {"eV": 0.33}, "lowest_empty_orbital": {"eV": 4.12, "percent_on_the_guest": 0}}, "+1": {"nearest_atoms_Å": {"O": [1.84, 1.93, 1.99], "Ti": [2.26]}, "largest_move_of_a_host_atom_Å": 0.76, "the_cell's_moment_μB": 0, "highest_filled_orbital": {"eV": 1.83, "percent_on_the_guest": 31}, "lowest_empty_orbital": {"eV": 4.21, "percent_on_the_guest": 1}}, "-1": {"nearest_atoms_Å": {"O": [1.76, 2.65], "Ti": [2.33, 2.4]}, "largest_move_of_a_host_atom_Å": 1.37, "the_cell's_moment_μB": 0, "highest_filled_orbital": {"eV": 2.36, "percent_on_the_guest": 46}, "lowest_empty_orbital": {"eV": 4.36, "percent_on_the_guest": 1}}, "-3": {"nearest_atoms_Å": {"Ti": [2.26, 2.33], "Ba": [2.94], "O": [2.97]}, "largest_move_of_a_host_atom_Å": 3.13, "the_cell's_moment_μB": 0, "highest_filled_orbital": {"eV": 2.01, "percent_on_the_guest": 49}, "lowest_empty_orbital": {"eV": 4.16, "percent_on_the_guest": 1}}}}, "DD-RSH-CAM": {"moments_and_shares": "Hirshfeld's and Voronoi's, in our DFT code", "by_charge": {"+5": {"nearest_atoms_Å": {"O": [1.71, 1.71, 1.72, 1.72]}, "largest_move_of_a_host_atom_Å": 0.67, "the_cell's_moment_μB": 0, "highest_filled_orbital": {"eV": -0.13, "percent_on_the_guest": 0}, "lowest_empty_orbital": {"eV": 4.36, "percent_on_the_guest": 37}}, "+3": {"nearest_atoms_Å": {"O": [1.73, 1.73, 1.75], "Ti": [2.47]}, "largest_move_of_a_host_atom_Å": 0.88, "the_cell's_moment_μB": 0, "highest_filled_orbital": {"eV": 0.45, "percent_on_the_guest": 28}, "lowest_empty_orbital": {"eV": 5.13, "percent_on_the_guest": 0}}, "+1": {"nearest_atoms_Å": {"O": [1.82, 1.93, 1.98], "Ti": [2.27]}, "largest_move_of_a_host_atom_Å": 0.79, "the_cell's_moment_μB": 0, "highest_filled_orbital": {"eV": 2.06, "percent_on_the_guest": 34}, "lowest_empty_orbital": {"eV": 5.25, "percent_on_the_guest": 1}}, "-1": {"nearest_atoms_Å": {"O": [1.75, 2.66], "Ti": [2.33, 2.42]}, "largest_move_of_a_host_atom_Å": 1.36, "the_cell's_moment_μB": 0, "highest_filled_orbital": {"eV": 2.68, "percent_on_the_guest": 49}, "lowest_empty_orbital": {"eV": 5.4, "percent_on_the_guest": 2}}, "-3": {"nearest_atoms_Å": {"Ti": [2.27, 2.35], "Ba": [2.96], "O": [2.97]}, "largest_move_of_a_host_atom_Å": 3.15, "the_cell's_moment_μB": 0, "highest_filled_orbital": {"eV": 2.35, "percent_on_the_guest": 52}, "lowest_empty_orbital": {"eV": 5.21, "percent_on_the_guest": 1}}}}}, "structure": {"host": {"relaxed_in": "r²SCAN", "relaxed_by": "our DFT code", "cell": {"a": 5.68, "c": 6.994}, "sites": [["Ba", "3a", 0, 0, 0], ["Ti", "3a", 0, 0, 0.4865], ["O", "9b", 0.1634, 0.8366, 0.3496]], "starting_structure": "a measured one from the Crystallography Open Database"}, "defect_in_r²SCAN": {"supercell_vectors_Å": [[-5.68, 6.558, -4.663], [2.84, 8.198, 4.663], [5.68, 6.558, -4.663]], "the_16_nearest_atoms_from_the_guest_by_charge_Å": {"+5": [["O", 1.24, 0.69, 1.03], ["O", -1.24, 0.7, 1.03], ["O", 1.24, -0.73, -1.01], ["O", -1.24, -0.73, -1.01], ["Ba", -0.02, -2.14, 1.47], ["Ba", 0.01, 2.12, -1.56], ["Ti", 3.05, 0.09, -0.08], ["Ti", -3.05, 0.09, -0.09], ["Ti", 0.0, 1.87, 2.43], ["Ti", 0.0, -1.65, -2.6], ["O", 2.77, 1.6, -1.14], ["O", -2.77, 1.6, -1.16], ["O", 0.0, 3.22, 1.18], ["O", -2.78, -1.66, 1.17], ["O", 2.78, -1.69, 1.18], ["O", 0.01, -0.02, -3.47]], "+3": [["O", -1.32, -0.77, 0.86], ["O", 0.01, 1.54, 0.86], ["O", 1.33, -0.76, 0.9], ["Ti", 0.03, -0.01, 2.46], ["Ba", 0.09, -0.05, -2.64], ["O", -2.74, -0.04, -1.71], ["O", -1.35, 2.39, -1.73], ["O", 2.82, -0.03, -1.63], ["O", 1.44, -2.41, -1.64], ["O", 1.4, 2.42, -1.68], ["O", -1.39, -2.43, -1.7], ["Ba", -2.85, 1.64, 0.51], ["Ba", 0.04, -3.31, 0.6], ["Ti", -2.82, -1.68, -0.75], ["Ti", 0.07, 3.29, -0.73], ["Ba", 2.89, 1.62, 0.61]], "+1": [["O", 1.54, 0.67, -0.8], ["O", 0.79, -0.19, 1.72], ["O", -1.12, 0.92, -1.37], ["Ti", 0.57, 2.15, 0.27], ["Ba", 0.7, -2.24, -1.36], ["Ba", -2.52, -0.09, 1.35], ["O", -0.9, 2.51, 1.35], ["O", -0.89, -2.59, 1.32], ["O", -2.31, -1.74, -1.03], ["Ti", 0.52, -1.92, 2.39], ["Ti", -2.3, -0.19, -2.3], ["O", 1.99, 2.47, 1.36], ["O", 1.9, -2.65, 1.28], ["O", 0.5, 3.34, -1.11], ["Ba", 3.35, -0.2, 1.25], ["O", -0.95, -0.93, -3.38]], "-1": [["O", 0.58, 0.98, 1.34], ["Ti", 1.97, -0.65, -1.0], ["Ti", -1.29, 1.25, 1.59], ["O", 0.23, -1.49, -2.12], ["Ba", -1.33, -2.47, 0.31], ["O", -2.83, 0.28, 0.35], ["Ba", -1.34, 1.17, -2.25], ["O", 1.77, 1.03, -2.13], ["O", 1.78, -2.37, 0.22], ["O", -1.25, -0.58, 2.69], ["O", -1.29, 2.72, 0.37], ["O", 3.07, 0.15, 0.21], ["Ba", 1.74, -0.72, 2.69], ["Ba", 1.73, 2.83, 0.21], ["O", -2.6, -1.39, -2.0], ["O", -0.05, 2.18, 3.03]], "-3": [["Ti", 0.4, -1.52, 1.62], ["Ti", 0.06, 1.75, -1.47], ["Ba", -2.95, 0.05, -0.06], ["O", -1.54, -0.87, 2.39], ["O", -1.52, -2.55, -0.11], ["O", -1.32, 0.92, -2.51], ["Ba", -0.02, -1.66, -2.48], ["O", 1.45, -2.62, -0.05], ["Ba", -0.08, 1.94, 2.28], ["Ba", 2.99, 0.13, -0.19], ["O", 1.46, 2.63, -0.12], ["O", -1.47, 2.64, -0.08], ["O", 1.47, 1.0, -2.46], ["O", 2.26, -1.19, 1.78], ["O", 0.72, -0.29, 3.03], ["O", 2.75, 1.62, 2.28]]}}}, "notes": {"on all the methods": ["Charges from +5 to −3 were calculated, in a supercell of 60 atoms whose images lie 9.8 Å apart. There, at one mean-value k-point, away from Γ, VASP relaxed 151 defect structures with PBEsol, and then, with r²SCAN, the best at each charge that the defect held. A relaxation stops, often at its first step in the second functional, once it is predicted to gain under 4 meV more in the first or 8 meV in the second (16 after its first step), and that gain is counted. One that runs out of steps may have up to 50 meV left. The size correction (after Kumagai and Oba) uses a static permittivity of 24 to 47 by axis. Of the structures in PBEsol, 84 began from random places, at charges of +5, +4, +3, +2, +1, 0 and −1, and 18 of these came to no usable end. Where PBEsol left other forms near the best there, the lowest few were relaxed in r²SCAN too. Last, 14 in PBEsol began from the best structure of a nearby charge. That stage found no clearly lower state that is counted. Since the first supercell's size can decide between close structures, two more of them, at a charge of +3, were relaxed in r²SCAN in a larger one too. For the charge +3 such a structure lies 0.31 eV (8% of HSE06's gap) below the earlier choice there, and 0.08 eV above it in the first supercell. It takes that one's place in both cells. Unless it was supplied later, a structure that was replaced didn't go on to the hybrids, in which it could be the lower. After all that, two more structures were supplied, since other runs of ours suggested a lower state or a further stable charge. At −2 and −3 there were two that we had reached by relaxations, at this charge or others, from a starting structure with the guest in a host atom's place and that atom beside it. Each was relaxed in r²SCAN in the first supercell and, if it was sound there, in the larger one, which decides. At −2 and −3 it gave the only state that the defect holds by itself in r²SCAN. Each form that we had reached so was also tried in PBEsol at any nearby charge where it seemed promising, and only the best were supplied.", "But for what was supplied, only its likeliest places and some random ones were calculated, so a lower one may have been missed.", "A guest that takes a host atom's site, and leaves that atom between the others, can count as this defect too, but the search often misses such forms. The values aren't compared with those of the two as separate defects, which may cost less.", "At a charge of −3 it has in effect taken one O's site in the first supercell, so the atom without a site is the host's.", "Only the nearest neighbours are listed, so longer bonds may be left out.", "Every value leaves out spin–orbit coupling, which in r²SCAN hardly changes the host's gap.", "The host was relaxed with its symmetry kept. On a coarser k-mesh that both codes took, VASP's gap with the supercell's PAW files differs from our DFT code's in HSE06 by −0.079 eV (−2.0%), and in DD-RSH-CAM by −0.089 eV (−1.8%). The conduction-band bottom is set by our DFT code's gap, so depths below it from VASP's cells would change by as much against VASP's own.", "DD-RSH-CAM's share of exact exchange comes from the electronic permittivity in r²SCAN, and wasn't made self-consistent. Fitted to the screening in the random-phase approximation on r²SCAN's bands, its inverse range is 1.46 Å⁻¹.", "The search can still miss a lower structure. In 91 settled defects of a random sample, twelve further random starting structures at each charge that they held lowered the least energy at some Fermi level by over 0.1 eV in 11, in r²SCAN's first supercell. The median of those falls was 0.4 eV (17% of the gap), and the largest 1.9 eV. Counting unstable charges too, 27 of 424 states fell by over 0.1 eV. This record's values include no such further random structures.", "To scale any error here, 0.1 eV is 2.5% of this crystal's gap in HSE06. The tests and other runs of ours that the methods' notes cite mostly used earlier builds of the programs."], "on r²SCAN": ["Aligned by the mean electrostatic potential, HSE06's valence-band top lies 0.73 eV below r²SCAN's, and its conduction-band bottom 0.41 eV above r²SCAN's, whose gap is 2.83 eV with the supercell's settings. Unless it is said below, a deep level stays put while those edges move, so its depth changes by that edge's shift.", "With r²SCAN, VASP also relaxed the states that are stable or nearly so in a larger supercell, of 130 atoms whose images lie 12.7 Å apart, and corrected them likewise. That changed their energies by +0.33 eV at +5, +0.33 eV at +4, −0.11 eV at +3, 0.00 eV at +2, −0.23 eV at +1, −0.05 eV at 0, +0.02 eV at −1, +0.05 eV at −2 and +0.09 eV at −3. The results include those changes, while the structures and the relaxation that follows a capture are the first cell's. Any other charge takes the change of the nearest one that was repeated, or of that one's earlier structure where the larger cell chose another. Counting from the valence-band top, and with the structures that the larger cell chose, the first cell alone gave (+5/+4) at 1.40 eV; (+4/+3) at 1.51 eV; (+3/−1) at 3.09 eV; (−1/−3) at 3.66 eV. A still larger cell might move (+5/+3), (+1/−1) and the formation energy by up to as much again, either way.", "The level (+5/+3) takes more than one electron at once (negative U), and there the charge +4 lies 0.16 eV higher. The level (+3/+1) takes more than one electron at once (negative U), and there the charge +2 lies 0.43 eV higher. The level (+1/−1) takes more than one electron at once (negative U), and there the charge 0 lies 0.24 eV higher. The level (−1/−3) takes more than one electron at once (negative U), and there the charge −2 lies 0.91 eV higher.", "At a charge of −3, it has 2 Ti at 2.26 to 2.29 Å and 4 Ba at 2.95 to 3.00 Å, and one O atom has moved 3.1 Å away from it. At a charge of −1, it has 1 O at 1.75 Å, and one O atom has moved 1.3 Å away from it. At a charge of +1, it has 3 O at 1.86 to 1.99 Å and 1 Ti at 2.25 Å, and one Ti atom has moved 0.7 Å away from it. At a charge of +3, it has 3 O at 1.76 Å, and one Ba atom has moved 0.9 Å away from it. At a charge of +5, it has 4 O at 1.75 Å.", "At a charge of +5 the defect can capture an electron from the conduction-band bottom, which frees 2.56 eV. The atoms then move, by 3.2 amu^½ Å in mass-weighted distance, and give 1.24 eV to phonons, so the emission peaks at 1.32 eV. Of that relaxation, 0.39 eV is the correction for the cell's size, mostly for the ions' polarisation beyond it. The motion and its forces are only those within the cell. The two states' parabolas cross 0.35 eV up, which is the classical barrier to capture without light. Any error in HSE06's gap passes into these energies. The two charges' structures weren't found in matching places and orientations, and copies that are alike in the crystal can differ in energy in this supercell at its one k-point. So the final state was relaxed again from its copy nearest the initial structure, and ended 0.15 eV higher. The forces lead towards that copy, so the relaxation and distance above are to it. This capture is at the level (+5/+4), 1.40 eV above the valence-band top and 2.56 eV below the conduction-band bottom. That isn't among the levels above, since the state at a charge of +4 misses being stable by 0.16 eV where it comes nearest. In that state, with one unpaired electron and 45% of the atoms' spin on one As and one Ba, it has 4 O at 1.82 Å, and one Ba atom has moved 0.8 Å away from it. With the atoms held, the captured electron's level lies near its band as the supercell's own run has that, which needn't be at the edge from which these energies count. So it may be mixed with that band's states, which would weaken the forces, and the phonons' energy, the Huang–Rhys factor and any emission's width aren't settled. The electron is taken from its band's edge, though by this method it first traps itself in this crystal, by 0.26 eV, which would lower the zero-phonon line by as much. In our tests of an earlier version of this method in GaN, emission peaks were 0.15 to 0.9 eV too low, or 4 to 26% of its gap.", "That near the conduction-band bottom, and at so high a charge, (−1/−3) may not lie in the gap at all, given the error of the correction for the cell's size. At a charge of +5 the correction for the cell's size is 1.8 eV. It takes the charge as a point, and hasn't been tested here at so high a charge, so what rests on that state is less sure than usual.", "With the Fermi level less than 0.86 eV above the valence-band top its energy is below zero, so it would form until it had pushed the Fermi level back.", "The size correction reaches 1.8 eV in the first supercell, so the energy at a charge of +5 is less sure. The level (−1/−3) lies inside r²SCAN's own conduction band, and would leave the gap if it moved with that edge to HSE06's. By this method, the last electron at a charge of −3 is bound hardly more deeply, if at all, than one that traps itself in the perfect crystal, which gains 0.26 eV with its self-interaction avoided. So it may belong or pass to the host, and that charge may not be stable. In such a compound of Ti, HSE06's gap may be too wide as well as too narrow, and the levels' depths err with it. The edges' error also passes into the formation energies of charged states, and of those with a shallow or localised carrier.", "The chemical potentials rest on energies at 0 K in r²SCAN, by our DFT code, of the elements, the host and any competing phases, each relaxed within its symmetry and searched for lower magnetic states in small cells. Those phases were picked from lists of known and predicted crystals by earlier calculations and learned potentials' estimates, so one may have been missed. Unmeasured cells that seem to be only the host with a little of the guest weren't counted."], "on HSE06": ["Our DFT code then relaxed the perfect cell and nine of the defect's structures in HSE06, on the same lattice. The perfect cell's atoms moved by up to 0.04 Å, which gained 0.23 eV, and the defect's structures were given the same moves beforehand. The valence-band top and the gap of 4.16 eV are HSE06's by our DFT code for the crystal's own cell, whose atoms were relaxed likewise, but on a k-mesh and with its symmetry kept. That widened the gap by 0.20 eV.", "At each structure's end our DFT code searched for a lower electronic state, with the net spin free. The atoms were held in that search, so it can miss a state that is lower only once they have moved. For the states that count it found none more than 0.03 eV lower.", "Last, this hybrid relaxed the defect straight from each supplied structure. At −2 and −3 that gave the state that counts, whose gain on relaxing is from there.", "With r²SCAN, VASP also relaxed the states that are stable or nearly so in a larger supercell, of 130 atoms whose images lie 12.7 Å apart, and corrected them likewise. That changed their energies by +0.33 eV at +5, +0.33 eV at +4, −0.11 eV at +3, 0.00 eV at +2, −0.23 eV at +1, −0.05 eV at 0, +0.02 eV at −1, +0.05 eV at −2 and +0.09 eV at −3. HSE06 wasn't run in that cell, and its energies at those charges are given the same changes. A still larger cell might move a level by up to as much again, either way. Any other charge takes the change of the nearest one that was repeated, or of that one's earlier structure where the larger cell chose another.", "As the Fermi level rises through the gap, the defect's charge goes from +5 to +3, then +1, then −1, then −3. (+5/+3) lies 1.34 eV above the valence-band top and 2.82 eV below the conduction-band bottom. It takes more than one electron at once (negative U), and there the charge +4 lies 0.23 eV higher. (+3/+1) lies 3.21 eV above the valence-band top and 0.95 eV below the conduction-band bottom. It takes more than one electron at once (negative U), and there the charge +2 lies 0.58 eV higher. (+1/−1) lies 3.34 eV above the valence-band top and 0.82 eV below the conduction-band bottom. It takes more than one electron at once (negative U), and there the charge 0 lies 0.27 eV higher. (−1/−3) lies 3.72 eV above the valence-band top and 0.44 eV below the conduction-band bottom. It takes more than one electron at once (negative U), and there the charge −2 lies 0.90 eV higher.", "Counting from the valence-band top, the study from r²SCAN's energies, in HSE06's gap of 3.96 eV on r²SCAN's structure, has (+5/+3) at 1.24 eV; (+3/+1) at 3.06 eV; (+1/−1) at 3.19 eV; (−1/−3) at 3.70 eV.", "At a charge of −3, it has 2 Ti at 2.26 to 2.33 Å and 4 Ba at 2.94 to 3.02 Å, and one O atom has moved 3.1 Å away from it. At a charge of −1, it has 1 O at 1.76 Å, and one O atom has moved 1.4 Å away from it. At a charge of +1, it has 3 O at 1.84 to 1.99 Å, and one Ti atom has moved 0.8 Å away from it. At a charge of +3, it has 3 O at 1.75 Å, and one Ti atom has moved 0.9 Å away from it. At a charge of +5, it has 4 O at 1.73 Å.", "The defect's own relaxation in HSE06 gained 0.20 eV at +5, 0.13 eV at +4, 0.16 eV at +3, 0.21 eV at +2, 0.21 eV at +1, 0.31 eV at 0, 0.30 eV at −1, 0.24 eV at −2 and 0.24 eV at −3.", "The following capture's numbers are only for information, and aren't settled, since one of its two states isn't counted as stable. At a charge of +5 the defect can capture an electron from the conduction-band bottom, which frees 2.59 eV. The atoms then move, by 3.5 amu^½ Å in mass-weighted distance, and give 1.48 eV to phonons, so the emission peaks at 1.11 eV. Of that relaxation, 0.33 eV is the correction for the cell's size, mostly for the ions' polarisation beyond it. The motion and its forces are only those within the cell. By the forces that set off that motion, the phonons' mean energy is 61 meV, and so the Huang–Rhys factor is 24. That makes the band 0.71 eV wide at half its height in the cold, and 0.78 eV at 300 K. The two states' parabolas cross 0.21 eV up, which is the classical barrier to capture without light. Any error in HSE06's gap passes into these energies. The two charges' structures weren't found in matching places and orientations, and copies that are alike in the crystal can differ in energy in this supercell at its one k-point. So the final state was relaxed again from its copy nearest the initial structure, and ended 0.20 eV higher. The forces lead towards that copy, so the relaxation and distance above are to it. This capture is at the level (+5/+4), 1.57 eV above the valence-band top and 2.59 eV below the conduction-band bottom. That isn't among the levels above, since the state at a charge of +4 misses being stable by 0.23 eV where it comes nearest. In that state, with one unpaired electron and 49% of the atoms' spin on one As and one Ba, it has 4 O at 1.80 Å, and one Ba atom has moved 0.8 Å away from it.", "At a charge of +5 the correction for the cell's size is 0.1 eV. It takes the charge as a point, and hasn't been tested here at so high a charge, so what rests on that state is less sure than usual.", "In the study in r²SCAN, the last electron at a charge of −3 is bound hardly more deeply, if at all, than one that traps itself in the perfect crystal, which gains 0.26 eV with its self-interaction avoided. So it may belong or pass to the host, and that charge may not be stable. In such a compound of Ti, HSE06's gap may be too wide as well as too narrow, and the levels' depths err with it."], "on DD-RSH-CAM": ["Our DFT code then relaxed the perfect cell and nine of the defect's structures in DD-RSH-CAM, on the same lattice. The perfect cell's atoms moved by up to 0.04 Å, which gained 0.33 eV, and the defect's structures were given the same moves beforehand. The valence-band top and the gap of 5.19 eV are DD-RSH-CAM's by our DFT code for the crystal's own cell, whose atoms were relaxed likewise, but on a k-mesh and with its symmetry kept. That widened the gap by 0.26 eV. DD-RSH-CAM's share of exact exchange falls from 100% at short range to 19% at long range, which is the inverse of the crystal's electronic permittivity, and is half way between at 0.3 Å. Where a band edge is made of d levels whose shell isn't full, DD-RSH-CAM's gap can be far too wide: by 1 to 3 eV in the monoxides from MnO to NiO (Liu et al., 2020, J. Phys.: Condens. Matter 32, 015502). In our tests it is 0.7 eV too wide in TiO₂, whose shell is empty, and in LiCoO₂, whose cobalt has no moment, it is 6.5 eV where HSE06 gives 4.2.", "At each structure's end our DFT code searched for a lower electronic state, with the net spin free. The atoms were held in that search, so it can miss a state that is lower only once they have moved. For the states that count it found none more than 0.03 eV lower.", "Last, this hybrid relaxed the defect straight from each supplied structure. At −2 and −3 that gave the state that counts, whose gain on relaxing is from there.", "With r²SCAN, VASP also relaxed the states that are stable or nearly so in a larger supercell, of 130 atoms whose images lie 12.7 Å apart, and corrected them likewise. That changed their energies by +0.33 eV at +5, +0.33 eV at +4, −0.11 eV at +3, 0.00 eV at +2, −0.23 eV at +1, −0.05 eV at 0, +0.02 eV at −1, +0.05 eV at −2 and +0.09 eV at −3. DD-RSH-CAM wasn't run in that cell, and its energies at those charges are given the same changes. A still larger cell might move a level by up to as much again, either way. Any other charge takes the change of the nearest one that was repeated, or of that one's earlier structure where the larger cell chose another.", "As the Fermi level rises through the gap, the defect's charge goes from +5 to +3, then +1, then −1, then −3. (+5/+3) lies 1.88 eV above the valence-band top and 3.31 eV below the conduction-band bottom. It takes more than one electron at once (negative U), and there the charge +4 lies 0.33 eV higher. (+3/+1) lies 3.79 eV above the valence-band top and 1.40 eV below the conduction-band bottom. It takes more than one electron at once (negative U), and there the charge +2 lies 0.74 eV higher. (+1/−1) lies 4.00 eV above the valence-band top and 1.19 eV below the conduction-band bottom. It takes more than one electron at once (negative U), and there the charge 0 lies 0.34 eV higher. (−1/−3) lies 4.29 eV above the valence-band top and 0.90 eV below the conduction-band bottom. It takes more than one electron at once (negative U), and there the charge −2 lies 0.87 eV higher.", "Counting from the valence-band top, the study from r²SCAN's energies, in HSE06's gap of 4.0 eV, has (+5/+3) at 1.24 eV; (+3/+1) at 3.06 eV; (+1/−1) at 3.19 eV; (−1/−3) at 3.70 eV. That puts (+5/+3) 2.72 eV, (+3/+1) 0.90 eV, (+1/−1) 0.77 eV and (−1/−3) 0.26 eV below HSE06's conduction-band bottom.", "At a charge of −3, it has 2 Ti at 2.27 to 2.35 Å and 4 Ba at 2.96 to 3.01 Å, and one O atom has moved 3.1 Å away from it. At a charge of −1, it has 1 O at 1.75 Å, and one O atom has moved 1.4 Å away from it. At a charge of +1, it has 3 O at 1.82 to 1.98 Å, and one Ti atom has moved 0.8 Å away from it. At a charge of +3, it has 3 O at 1.74 Å, and one Ti atom has moved 0.9 Å away from it. At a charge of +5, it has 4 O at 1.72 Å.", "The defect's own relaxation in DD-RSH-CAM gained 0.32 eV at +5, 0.23 eV at +4, 0.25 eV at +3, 0.33 eV at +2, 0.34 eV at +1, 0.44 eV at 0, 0.44 eV at −1, 0.43 eV at −2 and 0.42 eV at −3.", "The following capture's numbers are only for information, and aren't settled, since one of its two states isn't counted as stable. At a charge of +5 the defect can capture an electron from the conduction-band bottom, which frees 2.99 eV. The atoms then move, by 3.7 amu^½ Å in mass-weighted distance, and give 1.46 eV to phonons, so the emission peaks at 1.52 eV. Of that relaxation, 0.24 eV is the correction for the cell's size, mostly for the ions' polarisation beyond it. The motion and its forces are only those within the cell. By the forces that set off that motion, the phonons' mean energy is 58 meV, and so the Huang–Rhys factor is 25. That makes the band 0.68 eV wide at half its height in the cold, and 0.76 eV at 300 K. The two states' parabolas cross 0.40 eV up, which is the classical barrier to capture without light. Any error in DD-RSH-CAM's gap passes into these energies. The two charges' structures weren't found in matching places and orientations, and copies that are alike in the crystal can differ in energy in this supercell at its one k-point. So the final state was relaxed again from its copy nearest the initial structure, and ended 0.22 eV higher. The forces lead towards that copy, so the relaxation and distance above are to it. This capture is at the level (+5/+4), 2.21 eV above the valence-band top and 2.99 eV below the conduction-band bottom. That isn't among the levels above, since the state at a charge of +4 misses being stable by 0.33 eV where it comes nearest. In that state, with one unpaired electron and 50% of the atoms' spin on one As and one Ba, it has 4 O at 1.79 Å, and 2 Ba atoms have moved 0.6 to 0.8 Å away from it.", "At a charge of +5 the correction for the cell's size is 0.1 eV. It takes the charge as a point, and hasn't been tested here at so high a charge, so what rests on that state is less sure than usual.", "In the study in r²SCAN, the last electron at a charge of −3 is bound hardly more deeply, if at all, than one that traps itself in the perfect crystal, which gains 0.26 eV with its self-interaction avoided. So it may belong or pass to the host, and that charge may not be stable."]}, "run_times": ["HSE06 single point, with a search for lower states, in our DFT code, 2 runs (60 to 61 atoms): 247 to 742 s each on 8 vCPUs (AMD EPYC, Intel Xeon).", "HSE06 relaxation, with a search for lower states, in our DFT code, 9 runs (60 to 61 atoms): 240 to 2,896 s each on 8 vCPUs (AMD EPYC, Intel Xeon).", "HSE06 band edges of the host in our DFT code (5 atoms): 7 s on 16 vCPUs (AMD EPYC).", "HSE06 relaxation of the host's own cell in our DFT code (5 atoms): 13 s on 8 vCPUs (AMD EPYC).", "HSE06 band edges of the host in our DFT code (5 atoms): 16 s on 8 vCPUs (Intel Xeon).", "DD-RSH-CAM single point, with a search for lower states, in our DFT code, 2 runs (60 to 61 atoms): 341 to 717 s each on 8 vCPUs (AMD EPYC).", "DD-RSH-CAM relaxation, with a search for lower states, in our DFT code, 9 runs (60 to 61 atoms): 403 to 5,392 s each on 8 vCPUs (AMD EPYC, Intel Xeon).", "DD-RSH-CAM band edges of the host in our DFT code (5 atoms): 13 s on 16 vCPUs (AMD EPYC).", "DD-RSH-CAM relaxation of the host's own cell in our DFT code (5 atoms): 23 s on 8 vCPUs (AMD EPYC).", "DD-RSH-CAM band edges of the host in our DFT code (5 atoms): 83 s on 8 vCPUs (Intel Xeon).", "HSE06 relaxation, with a search for lower states, in our DFT code, 2 runs (61 atoms): 21 to 28 s each on one H100.", "DD-RSH-CAM relaxation, with a search for lower states, in our DFT code, 2 runs (61 atoms): 33 to 48 s each on one H100.", "HSE06 single point of a reference in our DFT code (2 atoms): 57 s on 8 vCPUs (AMD EPYC).", "r²SCAN single point, with a search for lower states, in our DFT code, 6 runs (60 to 61 atoms): 25 to 196 s each on 8 vCPUs (AMD EPYC, AMD EPYC 9755, Intel Xeon).", "r²SCAN single point of a reference in our DFT code (2 atoms): 6 s on 8 vCPUs (AMD EPYC).", "G₀W₀ of the host in our DFT code (5 atoms): 6 s on 16 vCPUs (AMD EPYC).", "G₀W₀ of a doped supercell in our DFT code, 2 runs (61 atoms): 37 to 133 s each on 16 vCPUs (Intel Xeon)."]}